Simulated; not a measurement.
{"material": "Tl on InP(110)", "family": "semiconductors under one contact", "design": {"semiconductor": "InP", "face": "(110)", "contact": "Tl"}, "name": "Tl on InP(110)", "semiconductor": "InP", "semiconductor_face": "(110)", "contact": "Tl", "contact_structure": "hcp", "contact_space_group": "P6_3/mmc", "spin": "none, so any magnetic order is left out", "terminating_element": null, "segregated_element": null, "method": "Periodic cells of alternating semiconductor and contact, each with two interfaces and its own orientation of the contact, which takes the strain. The learned potential PET-MAD chose each cell's endings and arrangement. Our DFT code then relaxed all but the semiconductor's middle in r²SCAN (PAW, 480 eV). A barrier joins r²SCAN's Fermi level to the bulk's HSE06 band edges through the electrostatic potential in that middle, with spin–orbit coupling in the valence edge. It and the interface energy are means of the cell's two interfaces. The interface energy is against the bulk semiconductor and the strained contact, whose strain energy is the learned potential's, at the chemical potentials given, and against the pure element for any added atoms. A relaxation has settled once its forces are under 0.12 eV/Å and the next step promises under 0.03 eV, or once they are under 0.35 eV/Å and two steps have gained under 0.03 eV.", "check_against_measurements": {"summary": "The calculated electron barriers were compared with 84 published values, for cleanly laid metals and a few silicides on 16 semiconductors, and their difference between two semiconductors under one contact was 0.42 eV off (root mean square), or 0.38 eV without two partly finished cases. Diamond, SiC, GaN and ZnO were then set aside, as their barriers had been 0.6 to 1.2 eV off in separate checks of changing the contact, and on the other eleven it was 0.30 eV off, against 0.58 eV for predicting none, with barriers that were 0.16 eV too low on average, and nearly 0.4 eV on ZnS, ZnTe and CdTe. The difference between two contacts on one III–V crystal was worse than predicting none, and so was that between two nitrides or other such compounds on Si or Ge. On Ge, counting a later comparison, six of the seven contacts that were calculated under 0.35 eV measure 0.49 to 0.60. The ordered alloys, InAs, GaSb, AlSb, AlP, BP, BAs, BeTe, CdSe, the polar faces of CdS, compound contacts on any of these but Si and Ge, hole barriers, interface energies and the effect of changing the face are unchecked.", "properties": {"electron barrier": {"bar": "missed, with an error in a change of 0.42 eV, against a bar of 0.40 and 1.50 for predicting no change, once two partly finished cases are counted", "least_change_taken_as_resolved": "0.45 eV"}}, "failed": {"a barrier's change between two contacts on one III–V crystal": "an error in a change of 0.22 eV, against a bar of 0.40 and 0.17 for predicting no change", "a barrier's change between two nitrides or other such compounds on Si or Ge": "an error in a change of 0.36 eV, against a bar of 0.40 and 0.26 for predicting no change"}}, "notes": ["every interface is clean and at 0 K; the search lets the outer 3 to 4 Å of each crystal mix, which for a reactive metal can take up most or all of the contact, as that may be only 11 Å thick", "the search is short and can miss the lowest arrangement, and the barriers have no image lowering or band bending", "the k-mesh is shifted to leave out the zone's centre, so states at a band's very edge aren't sampled; a negative barrier means that the Fermi level lies in the band, and its size is rough", "VASP supplied the band edges' small steps from the k-mesh to the true extrema, and the spin–orbit shift"], "caution": "Some of these results are doubtful; see the notes after them.", "electron_barrier_eV": 0.37, "hole_barrier_eV": 0.96, "hse06_band_gap_eV": 1.34, "interface_energy_J_per_m2": 0.59, "values_are": "means over the cells", "cells_without_a_result": 0, "barrier_standard_error_eV": 0.1, "barrier_standard_error_is": "from the 0.14 eV by which such a contact's cells usually scatter", "chemical_potentials_against_the_elements_eV": {"In": -0.38, "P": -0.38, "Tl": 0.0}, "cells": [{"contact_face": "(0001)", "contact_strains_percent": [-3.6, -5.5], "area_angstrom2": 98.6, "formula": "In48P48Tl60", "electron_barrier_eV": 0.35, "hole_barrier_eV": 0.98, "interface_energy_J_per_m2": 0.59, "k_mesh": [4, 2, 1], "largest_force_eV_per_angstrom": 0.076, "relaxation_settled": true, "thickest_mixed_layer_angstrom": 0.0, "contact_atoms": 60, "contact_atoms_over_3.6_angstrom_from_the_semiconductors": 41, "structure_from_the_learned_potential": {"lattice_angstrom": [[0.0, 5.904, 0.0], [-16.698, 0.0, 0.0], [8.739, -0.051, 43.794]], "species": ["Tl", "Tl", "Tl", "Tl", "Tl", "Tl", "Tl", "Tl", "Tl", "Tl", "Tl", "Tl", "Tl", "Tl", "Tl", "Tl", "Tl", "Tl", "Tl", "Tl", "P", "P", "P", "P", "In", "In", "In", "In", "In", "In", "P", "In", "In", "P", "P", "P", "P", "P", "P", "P", "In", "In", "In", "In", "In", "In", "In", "In", "P", "P", "P", "P", "In", "In", "In", "In", "P", "P", "P", "P", "In", "In", "In", "In", "P", "P", "P", "P", "In", "In", "In", "In", "P", "P", "P", "P", "In", "In", "In", "In", "P", "P", "P", "P", "In", "In", "In", "In", "P", "P", "P", "P", "In", "In", "In", "In", "P", "P", "P", "P", "P", "P", "In", "P", "P", "In", "In", "In", "In", "In", "In", "In", "P", "P", "P", "P", "Tl", "Tl", "Tl", "Tl", "Tl", "Tl", "Tl", "Tl", "Tl", "Tl", "Tl", "Tl", "Tl", "Tl", "Tl", "Tl", "Tl", "Tl", "Tl", "Tl", "Tl", "Tl", "Tl", "Tl", "Tl", "Tl", "Tl", "Tl", "Tl", "Tl", "Tl", "Tl", "Tl", "Tl", "Tl", "Tl", "Tl", "Tl", "Tl", "Tl"], "cartesian_positions_angstrom": [[-13.456, 1.198, -17.925], [-3.411, 1.236, -17.932], [-6.759, 1.212, -17.925], [-0.083, 1.305, -17.929], [-10.11, 1.16, -17.923], [-11.512, 4.113, -16.512], [-8.202, 4.188, -16.506], [-4.898, 4.136, -16.579], [-1.554, 4.194, -16.615], [-14.865, 4.154, -16.568], [-8.61, 1.251, -14.839], [-11.925, 1.144, -14.807], [-5.278, 1.153, -14.765], [-1.928, 1.162, -14.668], [-15.284, 1.139, -14.702], [-3.423, 3.899, -13.522], [-13.571, 3.823, -13.439], [-0.149, 3.927, -13.602], [-10.205, 3.995, -13.291], [-6.726, 3.959, -13.343], [-10.42, 1.567, -11.625], [-6.259, 1.578, -11.619], [-2.08, 1.631, -11.618], [-14.581, 1.602, -11.616], [-8.338, 0.059, -11.431], [-12.519, 0.072, -11.43], [-4.144, 0.112, -11.408], [0.001, 0.134, -11.415], [-10.428, 2.919, -9.428], [-6.252, 2.935, -9.425], [-8.343, 4.418, -9.382], [-14.601, 2.957, -9.426], [-2.075, 2.974, -9.424], [-4.174, 4.443, -9.384], [-12.502, 4.427, -9.386], [0.017, 4.457, -9.391], [-2.081, 1.493, -7.324], [-14.603, 1.488, -7.32], [-10.431, 1.477, -7.313], [-6.258, 1.482, -7.316], [-8.345, 5.908, -7.295], [-12.52, 5.909, -7.296], [-4.17, 5.917, -7.29], [0.006, 5.92, -7.29], [-10.436, 2.952, -5.218], [-6.262, 2.952, -5.218], [-2.087, 2.952, -5.218], [-14.611, 2.952, -5.218], [-12.524, 4.428, -5.218], [-8.349, 4.428, -5.218], [-4.174, 4.428, -5.218], [0.0, 4.428, -5.218], [-8.349, 0.0, -3.131], [-4.174, 0.0, -3.131], [0.0, 0.0, -3.131], [-12.524, 0.0, -3.131], [-10.436, 1.476, -3.131], [-6.262, 1.476, -3.131], [-2.087, 1.476, -3.131], [-14.611, 1.476, -3.131], [-6.262, 2.952, -1.044], [-2.087, 2.952, -1.044], [-14.611, 2.952, -1.044], [-10.436, 2.952, -1.044], [-8.349, 4.428, -1.044], [-4.174, 4.428, -1.044], [0.0, 4.428, -1.044], [-12.524, 4.428, -1.044], [-4.174, 0.0, 1.044], [0.0, 0.0, 1.044], [-12.524, 0.0, 1.044], [-8.349, 0.0, 1.044], [-6.262, 1.476, 1.044], [-2.087, 1.476, 1.044], [-14.611, 1.476, 1.044], [-10.436, 1.476, 1.044], [-2.087, 2.952, 3.131], [-14.611, 2.952, 3.131], [-10.436, 2.952, 3.131], [-6.262, 2.952, 3.131], [-4.174, 4.428, 3.131], [0.0, 4.428, 3.131], [-12.524, 4.428, 3.131], [-8.349, 4.428, 3.131], [0.0, 0.0, 5.218], [-12.524, 0.0, 5.218], [-8.349, 0.0, 5.218], [-4.174, 0.0, 5.218], [-2.087, 1.476, 5.218], [-14.611, 1.476, 5.218], [-10.436, 1.476, 5.218], [-6.262, 1.476, 5.218], [-2.096, 2.968, 7.286], [-14.617, 2.967, 7.287], [-10.444, 2.954, 7.295], [-6.27, 2.956, 7.293], [-4.183, 4.437, 7.318], [-8.356, 4.428, 7.314], [-0.006, 4.443, 7.323], [-12.527, 4.435, 7.319], [-2.109, 1.491, 9.376], [-14.614, 1.488, 9.376], [-0.015, 0.019, 9.424], [-6.285, 1.467, 9.379], [-10.442, 1.462, 9.381], [-4.19, 5.896, 9.429], [-8.363, 5.862, 9.437], [-12.539, 5.887, 9.436], [-2.087, 3.069, 11.39], [-14.652, 3.065, 11.391], [-6.274, 3.018, 11.417], [-10.463, 3.019, 11.411], [-0.015, 4.58, 11.617], [-4.198, 4.538, 11.621], [-8.37, 4.513, 11.638], [-12.535, 4.534, 11.631], [-8.378, 1.099, 13.282], [-11.781, 0.98, 13.41], [-4.992, 0.96, 13.435], [-15.093, 0.933, 13.536], [-1.701, 0.931, 13.541], [-0.197, 4.059, 14.643], [-3.551, 4.03, 14.704], [-13.526, 4.122, 14.723], [-6.884, 4.193, 14.84], [-10.184, 4.239, 14.856], [0.319, 1.141, 16.577], [-6.364, 1.234, 16.548], [-13.003, 1.236, 16.544], [-3.041, 1.079, 16.589], [-9.66, 1.322, 16.512], [-1.664, 4.046, 17.933], [-11.706, 4.219, 17.945], [-15.04, 4.125, 17.938], [-4.997, 4.13, 17.939], [-8.348, 4.289, 17.953], [-13.004, 4.122, 21.021], [-11.056, 1.265, 19.659], [0.361, 4.047, 21.033], [-14.399, 1.158, 19.672], [-2.963, 4.076, 21.038], [-1.053, 1.096, 19.681], [-6.296, 4.252, 21.034], [-4.402, 1.183, 19.68], [-9.654, 4.242, 21.024], [-7.729, 1.341, 19.67], [-12.774, 1.172, 22.772], [-11.064, 4.166, 24.111], [0.577, 1.102, 22.784], [-14.399, 4.106, 24.135], [-2.767, 1.112, 22.797], [-1.02, 4.05, 24.161], [-6.103, 1.28, 22.792], [-4.356, 4.114, 24.141], [-9.438, 1.281, 22.781], [-7.707, 4.239, 24.116]]}, "structure_relaxed_in_r2scan": {"lattice_angstrom": [[0.0, 5.904, 0.0], [-16.698, 0.0, 0.0], [8.257, -0.543, 43.971]], "species": ["Tl", "Tl", "Tl", "Tl", "Tl", "Tl", "Tl", "Tl", "Tl", "Tl", "Tl", "Tl", "Tl", "Tl", "Tl", "Tl", "Tl", "Tl", "Tl", "Tl", "P", "P", "P", "P", "In", "In", "In", "In", "In", "In", "P", "In", "In", "P", "P", "P", "P", "P", "P", "P", "In", "In", "In", "In", "In", "In", "In", "In", "P", "P", "P", "P", "In", "In", "In", "In", "P", "P", "P", "P", "In", "In", "In", "In", "P", "P", "P", "P", "In", "In", "In", "In", "P", "P", "P", "P", "In", "In", "In", "In", "P", "P", "P", "P", "In", "In", "In", "In", "P", "P", "P", "P", "In", "In", "In", "In", "P", "P", "P", "P", "P", "P", "In", "P", "P", "In", "In", "In", "In", "In", "In", "In", "P", "P", "P", "P", "Tl", "Tl", "Tl", "Tl", "Tl", "Tl", "Tl", "Tl", "Tl", "Tl", "Tl", "Tl", "Tl", "Tl", "Tl", "Tl", "Tl", "Tl", "Tl", "Tl", "Tl", "Tl", "Tl", "Tl", "Tl", "Tl", "Tl", "Tl", "Tl", "Tl", "Tl", "Tl", "Tl", "Tl", "Tl", "Tl", "Tl", "Tl", "Tl", "Tl"], "cartesian_positions_angstrom": [[-13.309, 1.416, -18.008], [-3.287, 1.657, -18.028], [-6.644, 1.626, -18.051], [0.052, 1.59, -18.052], [-9.993, 1.501, -18.056], [-11.178, 4.343, -16.452], [-7.863, 4.435, -16.396], [-4.598, 4.507, -16.567], [-1.202, 4.361, -16.572], [-14.524, 4.17, -16.553], [-8.878, 1.382, -14.781], [-12.108, 1.304, -14.805], [-5.551, 1.382, -14.742], [-2.159, 1.11, -14.682], [-15.439, 1.061, -14.713], [-3.51, 3.87, -13.518], [-13.765, 3.838, -13.358], [-0.302, 3.756, -13.503], [-10.345, 4.115, -13.137], [-6.718, 4.089, -13.174], [-10.455, 1.602, -11.667], [-6.299, 1.594, -11.659], [-2.096, 1.61, -11.651], [-14.592, 1.563, -11.661], [-8.383, 0.101, -11.378], [-12.515, 0.041, -11.44], [-4.184, 0.101, -11.428], [-0.019, 0.065, -11.452], [-10.452, 2.927, -9.425], [-6.259, 2.948, -9.433], [-8.363, 4.423, -9.358], [-14.623, 2.924, -9.452], [-2.089, 2.948, -9.442], [-4.179, 4.445, -9.384], [-12.534, 4.422, -9.371], [-0.001, 4.437, -9.389], [-2.091, 1.489, -7.326], [-14.617, 1.485, -7.322], [-10.445, 1.474, -7.314], [-6.266, 1.485, -7.323], [-8.354, 5.912, -7.29], [-12.536, 5.906, -7.299], [-4.177, 5.913, -7.296], [-0.004, 5.908, -7.302], [-10.436, 2.952, -5.218], [-6.262, 2.952, -5.218], [-2.087, 2.952, -5.218], [-14.611, 2.952, -5.218], [-12.524, 4.428, -5.218], [-8.349, 4.428, -5.218], [-4.174, 4.428, -5.218], [0.0, 4.428, -5.218], [-8.349, 0.0, -3.131], [-4.174, 0.0, -3.131], [0.0, 0.0, -3.131], [-12.524, 0.0, -3.131], [-10.436, 1.476, -3.131], [-6.262, 1.476, -3.131], [-2.087, 1.476, -3.131], [-14.611, 1.476, -3.131], [-6.262, 2.952, -1.044], [-2.087, 2.952, -1.044], [-14.611, 2.952, -1.044], [-10.436, 2.952, -1.044], [-8.349, 4.428, -1.044], [-4.174, 4.428, -1.044], [0.0, 4.428, -1.044], [-12.524, 4.428, -1.044], [-4.174, 0.0, 1.044], [0.0, 0.0, 1.044], [-12.524, 0.0, 1.044], [-8.349, 0.0, 1.044], [-6.262, 1.476, 1.044], [-2.087, 1.476, 1.044], [-14.611, 1.476, 1.044], [-10.436, 1.476, 1.044], [-2.087, 2.952, 3.131], [-14.611, 2.952, 3.131], [-10.436, 2.952, 3.131], [-6.262, 2.952, 3.131], [-4.174, 4.428, 3.131], [0.0, 4.428, 3.131], [-12.524, 4.428, 3.131], [-8.349, 4.428, 3.131], [0.0, 0.0, 5.218], [-12.524, 0.0, 5.218], [-8.349, 0.0, 5.218], [-4.174, 0.0, 5.218], [-2.087, 1.476, 5.218], [-14.611, 1.476, 5.218], [-10.436, 1.476, 5.218], [-6.262, 1.476, 5.218], [-2.106, 2.946, 7.312], [-14.627, 2.955, 7.298], [-10.456, 2.956, 7.292], [-6.273, 2.956, 7.298], [-4.188, 4.434, 7.323], [-8.365, 4.426, 7.317], [-0.019, 4.429, 7.318], [-12.54, 4.431, 7.319], [-2.115, 1.476, 9.406], [-14.636, 1.469, 9.369], [-0.029, -0.026, 9.436], [-6.286, 1.471, 9.371], [-10.468, 1.473, 9.362], [-4.195, 5.874, 9.451], [-8.374, 5.889, 9.422], [-12.554, 5.874, 9.442], [-2.122, 3.002, 11.481], [-14.636, 2.99, 11.437], [-6.341, 3.012, 11.425], [-10.467, 3.037, 11.404], [-0.009, 4.524, 11.637], [-4.246, 4.504, 11.655], [-8.402, 4.567, 11.672], [-12.549, 4.54, 11.685], [-8.575, 1.186, 13.128], [-12.232, 1.122, 13.194], [-5.236, 0.832, 13.399], [-15.497, 0.755, 13.404], [-2.021, 0.747, 13.57], [-0.516, 3.85, 14.622], [-3.947, 3.9, 14.71], [-13.871, 4.138, 14.742], [-7.329, 4.269, 14.752], [-10.608, 4.4, 14.805], [0.29, 1.095, 16.552], [-6.495, 1.385, 16.549], [-13.082, 1.294, 16.512], [-3.175, 1.055, 16.629], [-9.749, 1.537, 16.436], [-1.869, 4.065, 18.054], [-11.938, 4.352, 18.053], [-15.256, 4.212, 18.03], [-5.217, 4.345, 18.083], [-8.579, 4.582, 18.086], [-12.826, 4.53, 21.184], [-10.682, 1.548, 19.67], [0.531, 4.235, 21.157], [-14.022, 1.437, 19.699], [-2.732, 4.476, 21.192], [-0.683, 1.265, 19.642], [-6.089, 4.616, 21.203], [-4.034, 1.5, 19.713], [-9.484, 4.533, 21.202], [-7.375, 1.68, 19.685], [-12.045, 1.532, 22.796], [-10.343, 4.302, 24.327], [1.3, 1.227, 22.752], [-13.693, 4.167, 24.311], [-2.008, 1.399, 22.778], [-0.274, 4.118, 24.387], [-5.373, 1.526, 22.886], [-3.598, 4.094, 24.314], [-8.714, 1.539, 22.808], [-6.981, 4.273, 24.323]]}}, {"contact_face": "(10-10)", "contact_strains_percent": [6.0, -5.5], "area_angstrom2": 98.6, "formula": "In48P48Tl40", "electron_barrier_eV": 0.39, "hole_barrier_eV": 0.95, "interface_energy_J_per_m2": 0.6, "k_mesh": [4, 2, 1], "largest_force_eV_per_angstrom": 0.052, "relaxation_settled": true, "thickest_mixed_layer_angstrom": 0.0, "contact_atoms": 40, "contact_atoms_over_3.6_angstrom_from_the_semiconductors": 20, "structure_from_the_learned_potential": {"lattice_angstrom": [[0.0, 5.904, 0.0], [-16.698, 0.0, 0.0], [5.069, -0.109, 37.679]], "species": ["Tl", "Tl", "Tl", "Tl", "Tl", "Tl", "Tl", "Tl", "Tl", "Tl", "Tl", "Tl", "Tl", "Tl", "Tl", "P", "P", "P", "P", "In", "In", "In", "In", "In", "In", "In", "In", "P", "P", "P", "P", "P", "P", "P", "P", "In", "In", "In", "In", "In", "In", "In", "In", "P", "P", "P", "P", "In", "In", "In", "In", "P", "P", "P", "P", "In", "In", "In", "In", "P", "P", "P", "P", "In", "In", "In", "In", "P", "P", "P", "P", "In", "In", "In", "In", "P", "P", "P", "P", "In", "In", "In", "In", "P", "P", "P", "P", "In", "In", "In", "In", "P", "P", "P", "P", "P", "P", "P", "P", "In", "In", "In", "In", "In", "In", "In", "In", "P", "P", "P", "P", "Tl", "Tl", "Tl", "Tl", "Tl", "Tl", "Tl", "Tl", "Tl", "Tl", "Tl", "Tl", "Tl", "Tl", "Tl", "Tl", "Tl", "Tl", "Tl", "Tl", "Tl", "Tl", "Tl", "Tl", "Tl"], "cartesian_positions_angstrom": [[-16.352, 4.025, -16.693], [-13.012, 3.969, -16.633], [-2.999, 4.159, -16.551], [-9.676, 4.065, -16.478], [-6.341, 4.218, -16.427], [-7.97, 1.218, -14.91], [-4.677, 1.234, -14.959], [-11.322, 1.101, -14.802], [-1.346, 1.131, -14.844], [-14.696, 1.102, -14.739], [-13.089, 3.864, -13.487], [-16.356, 3.9, -13.549], [-2.921, 3.847, -13.356], [-9.801, 3.887, -13.286], [-6.32, 4.009, -13.198], [-14.589, 1.636, -11.632], [-2.096, 1.589, -11.626], [-6.25, 1.564, -11.623], [-10.402, 1.569, -11.608], [-8.328, 0.044, -11.427], [-4.166, 0.056, -11.432], [-12.526, 0.115, -11.406], [0.027, 0.132, -11.42], [-2.08, 2.948, -9.428], [-14.603, 2.977, -9.429], [-10.423, 2.94, -9.417], [-6.249, 2.914, -9.418], [-4.173, 4.424, -9.379], [-8.328, 4.417, -9.372], [-12.502, 4.445, -9.383], [0.002, 4.454, -9.396], [-14.607, 1.496, -7.329], [-2.08, 1.488, -7.321], [-10.431, 1.482, -7.314], [-6.254, 1.474, -7.308], [-4.166, 5.908, -7.292], [-8.344, 5.908, -7.291], [-12.523, 5.918, -7.288], [0.004, 5.916, -7.291], [-10.436, 2.952, -5.218], [-6.262, 2.952, -5.218], [-2.087, 2.952, -5.218], [-14.611, 2.952, -5.218], [-12.524, 4.428, -5.218], [-8.349, 4.428, -5.218], [-4.174, 4.428, -5.218], [0.0, 4.428, -5.218], [-8.349, 0.0, -3.131], [-4.174, 0.0, -3.131], [0.0, 0.0, -3.131], [-12.524, 0.0, -3.131], [-10.436, 1.476, -3.131], [-6.262, 1.476, -3.131], [-2.087, 1.476, -3.131], [-14.611, 1.476, -3.131], [-6.262, 2.952, -1.044], [-2.087, 2.952, -1.044], [-14.611, 2.952, -1.044], [-10.436, 2.952, -1.044], [-8.349, 4.428, -1.044], [-4.174, 4.428, -1.044], [0.0, 4.428, -1.044], [-12.524, 4.428, -1.044], [-4.174, 0.0, 1.044], [0.0, 0.0, 1.044], [-12.524, 0.0, 1.044], [-8.349, 0.0, 1.044], [-6.262, 1.476, 1.044], [-2.087, 1.476, 1.044], [-14.611, 1.476, 1.044], [-10.436, 1.476, 1.044], [-2.087, 2.952, 3.131], [-14.611, 2.952, 3.131], [-10.436, 2.952, 3.131], [-6.262, 2.952, 3.131], [-4.174, 4.428, 3.131], [0.0, 4.428, 3.131], [-12.524, 4.428, 3.131], [-8.349, 4.428, 3.131], [0.0, 0.0, 5.218], [-12.524, 0.0, 5.218], [-8.349, 0.0, 5.218], [-4.174, 0.0, 5.218], [-2.087, 1.476, 5.218], [-14.611, 1.476, 5.218], [-10.436, 1.476, 5.218], [-6.262, 1.476, 5.218], [-6.265, 2.962, 7.292], [-10.439, 2.96, 7.289], [-2.095, 2.958, 7.293], [-14.617, 2.952, 7.294], [-12.528, 4.427, 7.31], [-0.005, 4.427, 7.31], [-4.18, 4.443, 7.326], [-8.35, 4.442, 7.324], [-14.62, 1.454, 9.371], [-6.268, 1.5, 9.396], [-2.082, 1.472, 9.379], [-10.457, 1.471, 9.372], [-0.01, 5.865, 9.426], [-12.534, 5.868, 9.423], [-4.182, 5.909, 9.434], [-8.355, 5.912, 9.429], [-6.273, 3.084, 11.419], [-2.1, 3.024, 11.416], [-10.443, 3.029, 11.4], [-14.624, 2.99, 11.421], [0.0, 4.51, 11.626], [-12.544, 4.509, 11.622], [-4.162, 4.556, 11.633], [-8.38, 4.56, 11.628], [-16.425, 1.028, 13.233], [-12.894, 1.019, 13.241], [-3.038, 0.875, 13.431], [-9.558, 0.868, 13.41], [-6.288, 0.943, 13.56], [-4.606, 4.026, 14.778], [-7.963, 4.006, 14.748], [-1.262, 4.107, 14.915], [-11.346, 4.055, 14.826], [-14.663, 4.153, 14.944], [-16.276, 1.18, 16.453], [-12.937, 1.098, 16.45], [-9.604, 0.96, 16.572], [-2.924, 1.056, 16.608], [-6.269, 0.951, 16.694], [-2.942, 4.014, 18.156], [-6.245, 3.915, 18.113], [-9.596, 3.909, 18.038], [-12.982, 4.034, 18.046], [-16.337, 4.123, 18.112], [-4.594, 1.001, 19.645], [-7.974, 0.92, 19.617], [-11.304, 0.985, 19.54], [-14.603, 1.108, 19.526], [-1.223, 1.158, 19.588]]}, "structure_relaxed_in_r2scan": {"lattice_angstrom": [[0.0, 5.904, 0.0], [-16.698, 0.0, 0.0], [4.122, -0.089, 37.761]], "species": ["Tl", "Tl", "Tl", "Tl", "Tl", "Tl", "Tl", "Tl", "Tl", "Tl", "Tl", "Tl", "Tl", "Tl", "Tl", "P", "P", "P", "P", "In", "In", "In", "In", "In", "In", "In", "In", "P", "P", "P", "P", "P", "P", "P", "P", "In", "In", "In", "In", "In", "In", "In", "In", "P", "P", "P", "P", "In", "In", "In", "In", "P", "P", "P", "P", "In", "In", "In", "In", "P", "P", "P", "P", "In", "In", "In", "In", "P", "P", "P", "P", "In", "In", "In", "In", "P", "P", "P", "P", "In", "In", "In", "In", "P", "P", "P", "P", "In", "In", "In", "In", "P", "P", "P", "P", "P", "P", "P", "P", "In", "In", "In", "In", "In", "In", "In", "In", "P", "P", "P", "P", "Tl", "Tl", "Tl", "Tl", "Tl", "Tl", "Tl", "Tl", "Tl", "Tl", "Tl", "Tl", "Tl", "Tl", "Tl", "Tl", "Tl", "Tl", "Tl", "Tl", "Tl", "Tl", "Tl", "Tl", "Tl"], "cartesian_positions_angstrom": [[-16.584, 4.002, -16.79], [-13.215, 3.908, -16.724], [-3.18, 4.171, -16.571], [-9.871, 4.144, -16.545], [-6.507, 4.262, -16.502], [-7.946, 1.295, -14.713], [-4.666, 1.281, -14.779], [-11.284, 1.193, -14.701], [-1.357, 1.114, -14.751], [-14.683, 0.971, -14.7], [-13.156, 3.845, -13.528], [-16.316, 3.841, -13.623], [-2.792, 3.885, -13.285], [-9.899, 3.972, -13.24], [-6.273, 4.071, -13.19], [-14.588, 1.621, -11.687], [-2.132, 1.557, -11.657], [-6.264, 1.594, -11.65], [-10.387, 1.579, -11.642], [-8.32, 0.048, -11.404], [-4.21, 0.05, -11.4], [-12.507, 0.093, -11.43], [0.014, 0.079, -11.479], [-2.079, 2.93, -9.451], [-14.608, 2.942, -9.462], [-10.435, 2.936, -9.431], [-6.261, 2.922, -9.419], [-4.176, 4.415, -9.352], [-8.342, 4.422, -9.349], [-12.519, 4.439, -9.385], [0.002, 4.442, -9.408], [-14.613, 1.492, -7.335], [-2.08, 1.485, -7.325], [-10.44, 1.483, -7.317], [-6.259, 1.474, -7.308], [-4.166, 5.912, -7.292], [-8.352, 5.914, -7.288], [-12.529, 5.912, -7.299], [0.004, 5.903, -7.309], [-10.436, 2.952, -5.218], [-6.262, 2.952, -5.218], [-2.087, 2.952, -5.218], [-14.611, 2.952, -5.218], [-12.524, 4.428, -5.218], [-8.349, 4.428, -5.218], [-4.174, 4.428, -5.218], [0.0, 4.428, -5.218], [-8.349, 0.0, -3.131], [-4.174, 0.0, -3.131], [0.0, 0.0, -3.131], [-12.524, 0.0, -3.131], [-10.436, 1.476, -3.131], [-6.262, 1.476, -3.131], [-2.087, 1.476, -3.131], [-14.611, 1.476, -3.131], [-6.262, 2.952, -1.044], [-2.087, 2.952, -1.044], [-14.611, 2.952, -1.044], [-10.436, 2.952, -1.044], [-8.349, 4.428, -1.044], [-4.174, 4.428, -1.044], [0.0, 4.428, -1.044], [-12.524, 4.428, -1.044], [-4.174, 0.0, 1.044], [0.0, 0.0, 1.044], [-12.524, 0.0, 1.044], [-8.349, 0.0, 1.044], [-6.262, 1.476, 1.044], [-2.087, 1.476, 1.044], [-14.611, 1.476, 1.044], [-10.436, 1.476, 1.044], [-2.087, 2.952, 3.131], [-14.611, 2.952, 3.131], [-10.436, 2.952, 3.131], [-6.262, 2.952, 3.131], [-4.174, 4.428, 3.131], [0.0, 4.428, 3.131], [-12.524, 4.428, 3.131], [-8.349, 4.428, 3.131], [0.0, 0.0, 5.218], [-12.524, 0.0, 5.218], [-8.349, 0.0, 5.218], [-4.174, 0.0, 5.218], [-2.087, 1.476, 5.218], [-14.611, 1.476, 5.218], [-10.436, 1.476, 5.218], [-6.262, 1.476, 5.218], [-6.257, 2.947, 7.314], [-10.427, 2.964, 7.291], [-2.092, 2.961, 7.294], [-14.611, 2.956, 7.292], [-12.522, 4.428, 7.311], [0.001, 4.428, 7.313], [-4.178, 4.44, 7.328], [-8.339, 4.439, 7.327], [-14.61, 1.466, 9.359], [-6.258, 1.494, 9.424], [-2.079, 1.469, 9.361], [-10.438, 1.469, 9.356], [0.001, 5.871, 9.431], [-12.524, 5.878, 9.42], [-4.172, 5.886, 9.455], [-8.342, 5.889, 9.449], [-6.257, 3.049, 11.487], [-2.062, 2.996, 11.42], [-10.46, 3.02, 11.391], [-14.612, 3.009, 11.409], [0.016, 4.525, 11.653], [-12.544, 4.533, 11.637], [-4.122, 4.537, 11.664], [-8.398, 4.544, 11.659], [-16.47, 1.054, 13.21], [-12.805, 1.06, 13.213], [-3.084, 0.828, 13.422], [-9.422, 0.863, 13.384], [-6.244, 0.913, 13.679], [-4.483, 3.869, 14.737], [-7.873, 3.93, 14.71], [-1.159, 4.118, 14.807], [-11.234, 4.154, 14.712], [-14.552, 4.184, 14.748], [-15.926, 1.191, 16.499], [-12.592, 1.216, 16.495], [-9.27, 0.937, 16.622], [-2.551, 1.066, 16.666], [-5.893, 0.824, 16.801], [-3.349, 4.044, 18.109], [-6.68, 3.796, 18.067], [-10.027, 3.878, 17.953], [-13.388, 4.14, 17.915], [-16.712, 4.163, 18.061], [-4.555, 1.1, 19.813], [-7.915, 0.858, 19.76], [-11.281, 0.998, 19.708], [-14.609, 1.121, 19.685], [-1.219, 1.192, 19.751]]}}], "notes_on_the_results": {"notes": ["in cell 1 the thin contact has sheared, changed its structure or lost its order, as most atoms in its middle have left its crystal's sites, and the interface energy includes what that gained"]}, "run_times": ["structure search with the learned potential PET-MAD, 2 runs (136 to 156 atoms): 703 to 835 s each on 16 vCPUs (AMD EPYC).", "r²SCAN relaxation in our DFT code, 2 runs (136 to 156 atoms): 242 to 733 s each on 16 vCPUs (AMD EPYC).", "r²SCAN single point in our DFT code (156 atoms): 303 s on 60 vCPUs (AMD EPYC).", "r²SCAN single point in our DFT code (136 atoms): 112 s on 16 vCPUs (Intel Xeon)."]}